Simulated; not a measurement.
{"formula": "Ca2La8Cr5Ti5O30", "space_group": "P-1", "property": "magnetic ordering temperature, exchange couplings and magnons", "method": {"name": "r²SCAN linear response, with a classical Monte Carlo", "program": "The DFT code and UppASD 6.0.2", "known_error": "On insulators it came within a fifth of the measured ordering temperature for 10 of 16 in our first test, but within a quarter for only 3 of 11 in a second, where it gave 0.5 to 5 times the measured one."}, "notes": ["The spins are turned slightly, with all the electrons free to relax, and the energy is mapped on E = −Σ J e·e over pairs of unit vectors, so a positive J favours parallel spins.", "The response is on a k-mesh of 84 points, with 512 empty bands and a smearing of 0.1 eV.", "The response leaves out the U with which the crystal was relaxed.", "The Curie–Weiss temperature is much rougher than an ordering temperature, and can have the wrong sign where couplings compete.", "An element's sites are numbered as they come in the structure.", "The remaining notes are on the crystal's structure and ground state.", "In our tests on oxides, the gap in r²SCAN with a U missed measured ones by 0.5 eV on average, and was about as often too wide as too narrow.", "r²SCAN+U can choose the wrong magnetic order, or give one to a crystal that really has none."], "caution": "Some of these results are doubtful; see the notes after them.", "values": {"curie_temperature_K": null}, "structure": {"cell": {"a": 5.544, "b": 5.568, "c": 22.478, "alpha": 89.9, "beta": 97.37, "gamma": 119.9}, "sites": [["Ca", "2i", 0.0984, 0.5457, 0.6584], ["La", "2i", 0.1042, 0.0539, 0.1493], ["La", "2i", 0.2854, 0.143, 0.4471], ["La", "2i", 0.3017, 0.6529, 0.9502], ["La", "2i", 0.5028, 0.2552, 0.753], ["Cr", "1a", 0, 0, 0], ["Cr", "2i", 0.1995, 0.601, 0.8007], ["Cr", "2i", 0.4011, 0.7002, 0.0993], ["Ti", "1g", 0, 0.5, 0.5], ["Ti", "2i", 0.201, 0.0986, 0.3001], ["Ti", "2i", 0.4072, 0.205, 0.602], ["O", "2i", -0.0568, 0.2631, 0.7476], ["O", "2i", 0.0988, 0.1184, 0.6458], ["O", "2i", 0.0727, 0.8218, 0.7514], ["O", "2i", 0.1313, 0.7805, 0.0495], ["O", "2i", 0.1124, 0.4962, 0.1519], ["O", "2i", 0.2576, 0.3425, 0.0523], ["O", "2i", 0.1704, 0.8847, 0.5436], ["O", "2i", 0.2592, 0.6875, 0.4412], ["O", "2i", 0.2944, 0.4185, 0.5467], ["O", "2i", 0.3284, 0.3789, 0.8506], ["O", "2i", 0.3093, 0.0952, 0.9528], ["O", "2i", 0.4566, 0.9432, 0.8535], ["O", "2i", 0.3357, 0.4628, 0.3454], ["O", "2i", 0.4917, 0.3065, 0.2453], ["O", "2i", 0.4866, 0.029, 0.3497]], "relaxed_in": "r²SCAN+U (U = 1 eV on Cr and 1.4 eV on Ti)", "starting_structure": "a calculated one from the Materials Project"}, "ground_state": {"method": "r²SCAN+U", "program": "dft", "energy_above_hull_meV_per_atom": 11, "magnetic_order": "ferrimagnetic"}, "notes_on_the_results": {"notes": ["Since this calculation closes the gap, none of the figures below is given as a value.", "In this calculation it is a metal, although the ground state has a gap, so what follows are a metal's couplings and may be far from the insulator's. Its spins are Cr1 2.92, Cr2 1.44 and Cr3 2.90 μB, with what they induce around them. The moments on Ti1 (0.48 μB), Ti2 (0.48 μB) and Ti3 (0.25 μB) count as induced, and not as spins. Its k-mesh is coarser than usual, since the response on the usual one is too large for what a run is given here, so the couplings are less well converged.", "The chief couplings in meV, each with the first atom's number of such neighbours and how their spins lie: Cr1–Cr3 −13.9 (6 at 3.90 Å, opposed); Cr2–Cr3 −13.5 (3 at 3.90 Å, opposed); Cr2–Cr2 +3.2 (2 at 5.54 Å, parallel), +3.2 (2 at 5.57 Å, parallel), +2.0 (2 at 5.57 Å, parallel).", "All of one atom's couplings add up to: Cr1 +80.5, Cr2 +58.8, Cr3 +79.6 meV. In such a sum each counts as positive where it favours this order. The model fades them out between 7 and 14 Å, and each sum is of the faded ones, though the chief couplings are given whole. In the model, parallel spins lie 66 meV per spin above this order, with the structure held.", "In the model this order is stable against every small turn, so no spiral, canting or other order lies lower.", "In a classical Monte Carlo (UppASD) it orders at 171 K, against 283 K in mean field. In one direction its order has next to no stiffness, since its layers or chains are hardly coupled or since couplings cancel, and a lone layer or chain of such spins never quite orders. So the Monte Carlo's figure is only an estimate: the temperature at which the order spreads across the finite sample that was simulated, or across one of its layers. Whether and where the real crystal orders would depend on its anisotropy and on quantum fluctuations, which are left out. In at least one direction its spins are joined only by pairs over 10.5 Å apart, whose couplings the model mostly or wholly fades out, so the metal's own may be stronger. The Curie–Weiss temperature is −272 K.", "Magnons, by UppASD's linear spin-wave theory without anisotropy: their band is 93 meV wide, and long waves travel at 24 km/s in the fastest direction and 1.5 in the slowest. The higher magnons would be broadened by the electrons' spin flips.", "The remaining notes are on the crystal's structure and ground state.", "The crystal's relaxation moved far from the starting structure.", "The lowest calculated mixture of competing phases rests on the fitted energy of Cr, with which that metal's compounds are usually off by 0.1 eV for each of its atoms, and seldom by over 0.3. Alloys and other metal-rich compounds of Cr are left out in r²SCAN+U, and one of them might lower the mixture."]}, "run_times": {"this_property": ["r²SCAN single point (50 atoms, 30 k-points, spin-polarised, light settings): 94 s on 16 vCPUs (Intel Xeon).", "r²SCAN single point with exchange couplings, out of memory (50 atoms, 180 k-points, spin-polarised): 23 s on 16 vCPUs (Intel Xeon).", "r²SCAN single point with exchange couplings (50 atoms, 84 k-points, spin-polarised): 1.7 h on 32 vCPUs (Intel Xeon).", "UppASD, classical Heisenberg Monte Carlo temperature scan with the model's ground state and spin waves (5 spins and 243 couplings per cell, supercells of some thousands of spins): 54 s on 16 vCPUs (AMD EPYC).", "Together these used 55 vCPU-hours."]}}